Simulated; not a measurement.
{"formula": "Y2TiPt4Ge3", "space_group": "P-4m2", "property": "orbital make-up of the electronic states", "method": {"name": "r²SCAN, with Löwdin's projections of the states", "program": "our DFT code", "known_error": "In our tests on 61 crystals, our DFT code and VASP agreed within 0.05 eV on a centre and 1 point on a share nine times in ten, but another choice of orbitals often changes a share by 10 to 60% of itself, and typically moves a centre by 0.1 eV, or by 0.3 for an early metal's d and 0.7 for a metal's p."}, "notes": ["Our DFT code projects the states on free atoms' orbitals, made orthogonal by Löwdin's method, and our own script averages over energy, so counts and shares are approximate.", "A shell's centre is the mean energy of the middle 80% of its filled states, over all its element's atoms, and its marks are the means around their 10% and 90% points. Its count includes its share of the bonds, so a formally empty shell has one too.", "Energies are from the Fermi level, and states are counted down to −12 eV, or −17 for Y 4d, Ti 3d, Ge 4s and Ge 4p. A shell may have gaps between its marks, so its centre is a mean and needn't be a level. Weight in a distant band can pull a mark far out, and the centre too.", "Densities of states are of both spins, and are converged to about 5%, except beside narrow peaks and in dips. Those at the Fermi level are averaged over about 0.1 eV, so beside a steep edge they take in its tail.", "The rest of the states lies in shells that aren't named, such as most elements' outer s, or in no orbital, as between the atoms. Most metals' empty p shells aren't projected on, so their neighbours' counts and shares take in part of that weight.", "The d shell of Y is wide enough to take in part of the neighbours' states, so its weight in the filled states and at the Fermi level can be too high.", "These states are calculated without spin–orbit coupling, which would split Pt 5d."], "caution": "The crystal's structure or ground state is in some doubt; see the notes after the results.", "values": {"filled_shells": {"Y 4d": {"electrons_per_atom": 2.0, "centre_eV": -2.69, "lower_mark_eV": -7.7, "upper_mark_eV": -0.2}, "Ti 3d": {"electrons_per_atom": 2.8, "centre_eV": -2.2, "lower_mark_eV": -5.2, "upper_mark_eV": -0.2}, "Pt 5d": {"electrons_per_atom": 8.9, "centre_eV": -4.15, "lower_mark_eV": -5.9, "upper_mark_eV": -2.3}, "Ge 4s": {"electrons_per_atom": 1.4, "centre_eV": -9.58, "lower_mark_eV": -11.0, "upper_mark_eV": -3.2}, "Ge 4p": {"electrons_per_atom": 3.1, "centre_eV": -3.94, "lower_mark_eV": -6.5, "upper_mark_eV": -0.7}}, "states_at_the_fermi_level_per_eV_per_atom": 0.75, "mean_states_per_eV_per_atom_in_ranges_from_the_fermi_level": {"−1.5 to 0 eV": 0.53, "−0.3 to 0 eV": 0.7, "0 to 0.3 eV": 0.6, "0 to 1.5 eV": 0.49}, "shares_at_the_fermi_level_percent": {"Pt 5d": 26, "Y 4d": 24, "Ge 4p": 19, "Ti 3d": 18, "Ge 4s": 1, "the rest": 12}, "states_at_the_fermi_level_per_eV_per_atom_of_its_element": {"Y 4d": 0.9, "Ti 3d": 1.38, "Pt 5d": 0.49, "Ge 4s": 0.025, "Ge 4p": 0.46}}, "structure": {"cell": {"a": 4.098, "c": 10.95}, "sites": [["Y", "2g", 0, 0.5, 0.2643], ["Ti", "1a", 0, 0, 0], ["Pt", "1c", 0.5, 0.5, 0.5], ["Pt", "1d", 0, 0, 0.5], ["Pt", "2g", 0, 0.5, 0.8599], ["Ge", "1b", 0.5, 0.5, 0], ["Ge", "2g", 0, 0.5, 0.6391]], "relaxed_in": "r²SCAN", "starting_structure": "a calculated one from the Alexandria database"}, "ground_state": {"method": "r²SCAN", "program": "our DFT code", "energy_above_hull_meV_per_atom": 88, "magnetic_order": "ferromagnetic", "kind_of_order_is_decided_in_this_method": false}, "notes_on_the_results": {"notes": ["Within 1.5 eV of the Fermi level the density of states, per eV and atom and averaged over about 0.1 eV, is highest (0.75) at the Fermi level. It stays above half of that from −1.88 to +0.62 eV, which reaches beyond those 1.5 eV. Within 1.5 eV of the Fermi level it is lowest (0.26) at +0.80 eV.", "The remaining notes are on the crystal's structure and ground state.", "The magnetic order is undecided, since the lowest states are too close to rank with confidence. DFT often gives a metal weak moments that the real one lacks, so this one's may not be real.", "Spin–orbit coupling takes the ground state's largest spin moment from 0.30 to 0.16 μB."]}, "run_times": {"this_property": ["Our DFT code, r²SCAN single point with density of states, 2 runs (10 atoms, 1,536-point k-mesh for the density of states, spin-polarised): 77 s (324 k-points) and 97 s (845 k-points) on 16 vCPUs (AMD EPYC)."]}}